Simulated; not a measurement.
{"material": "amorphous Al₂Hf₂O₇ on AlGaAs₂", "family": "amorphous insulators on silicon, germanium and other cubic channels", "design": {"channel": "AlGaAs2", "host": "Hf", "guest": "Al", "share": 0.5, "nitrogen": 0}, "what": "one periodic stack of amorphous Al₂Hf₂O₇ and AlGaAs₂(001), with two interfaces", "formula": "Al50Ga24Hf26As40O103", "method": "A stack is periodic, with two abrupt interfaces on AlGaAs₂(001), and has no native oxide, interlayer, hydrogen or fixed charge. Both of the channel's faces end in Al and Ga. The insulator has just enough extra anions to take the electrons of the faces' cut bonds. The channel is an unstrained, ordered cell of eight atoms, and not a random alloy. The insulator was melted and quenched between the faces by the learned potential PET-MAD, with every mass set to 25 u, under restraints that keep the channel whole, its back bonds free of anions, the anions apart and the film unpolarised. Then r²SCAN relaxed it for up to about eight steps at one k-point, with the channel's inner planes held, and lined up the two sides by the potentials at their atoms. The insulator's edges are medians over 6 cells of the glass alone, which PET-MAD quenched and r²SCAN relaxed. They are from PBE0 with 1/ε∞ of exact exchange, in one snapshot of PET-MAD's zero-point and 300 K vibrations. The channel's edges are HSE06's at r²SCAN's lattice, with the valence edge raised as spin–orbit coupling raises r²SCAN's. The code is our DFT code, but for the channel's lattice and spin–orbit shift and the glass's ε∞, which are VASP's.", "check_against_measurements": {"summary": "This method failed its check, against internal photoemission from one group on 12 channels and photoemission from seven groups on silicon. Between channels, a change in the insulator's conduction edge over the channel's valence edge was 0.68 eV off (root mean square), where 0.5 was allowed and predicting no change gives 0.70. A change of insulator was 0.69 eV off for electrons, against 0.64, and 0.87 for holes, against 0.92. Without silica, both were about twice as far off as predicting no change. Against internal photoemission, the conduction edges of insulators other than silica lay 0.5 eV too low on silicon, on average, and 0.5 eV too high on germanium. Barriers for holes were 0.7 eV too high on average, and Al₂O₃'s and HfO₂'s on silicon 0.9 to 2.3 eV too high. Nine of the alloy channels weren't compared, SiGe among them. The channel's gap, which the barrier for electrons subtracts, is unchecked, as are the density, the permittivity and the bonds.", "properties": {}}, "caveats": ["The potential feels no long-range field, and it sets where the ions near the interface end up, and so the interface's dipole. Melting eight pairs again in r²SCAN moved their mean barriers by up to 0.7 eV, and the standard errors leave that out.", "A stack has a gap if r²SCAN gives it over 0.3 eV at its one k-point. The others are averaged in, and the mean is unsound if they are the majority.", "By our own rule, a cell is partly crystallised if its cations' strongest Bragg peak is over half a perfect crystal's. Glassy ones have 0.15 to 0.4 of it, and some lie between.", "The hybrid's gaps of these glasses can miss those of real films by about 2 eV either way. Silica's is 9.9 eV against a measured 8.9 (Afanas'ev and Stesmans, 2000)."], "this_stack": {"electron_barrier_ev": 1.712, "hole_barrier_ev": 3.194, "r2scan_gap_at_one_k_point_ev": 1.858}, "mean_of_all_stacks": {"electron_barrier_ev": 1.579, "hole_barrier_ev": 3.327, "percent_with_a_gap": 100.0}, "partly_crystallised": false, "strongest_bragg_peak_of_the_cations": 0.211, "mean_atom_of_the_channel_faces": {"bonds_to_insulator_anions": 2.125, "bonds_to_insulator_cations": 0.375, "bonds_along_the_face": 0.0, "share_with_under_four_bonds": 0.125}, "largest_force_left_ev_angstrom": 0.109, "quench_ps": 13.8, "structure_from_learned_potential": {"lattice_angstrom": [[11.347, 0.0, 0.0], [0.0, 11.347, 0.0], [0.0, 0.0, 31.509]], "sites_fractional": [["Al", 0.9799, 0.9563, 0.4615], ["Ga", 0.2864, 0.2946, 0.4459], ["Al", 0.0028, 0.5035, 0.4645], ["Ga", 0.2725, 0.7576, 0.4493], ["Al", 0.5093, 0.0375, 0.4504], ["Ga", 0.7345, 0.2176, 0.4387], ["Al", 0.5291, 0.4677, 0.4667], ["Ga", 0.7122, 0.7109, 0.4447], ["As", 0.1183, 0.3855, 0.4086], ["As", 0.3774, 0.1394, 0.4022], ["As", 0.1263, 0.8734, 0.4074], ["As", 0.3926, 0.6166, 0.4104], ["As", 0.6254, 0.3736, 0.4042], ["As", 0.8871, 0.1033, 0.4052], ["As", 0.6165, 0.8789, 0.4082], ["As", 0.8831, 0.6226, 0.4083], ["Al", 0.001, 0.2488, 0.3618], ["Ga", 0.2481, 0.0016, 0.3613], ["Al", 0.0022, 0.7491, 0.3611], ["Ga", 0.2514, 0.5084, 0.3628], ["Al", 0.5035, 0.255, 0.3577], ["Ga", 0.7493, 0.9938, 0.3605], ["Al", 0.4966, 0.7506, 0.3616], ["Ga", 0.7554, 0.5011, 0.3612], ["As", 0.1246, 0.125, 0.3151], ["As", 0.3754, 0.375, 0.3151], ["As", 0.1246, 0.625, 0.3151], ["As", 0.3754, 0.875, 0.3151], ["As", 0.6246, 0.125, 0.3151], ["As", 0.8754, 0.375, 0.3151], ["As", 0.6246, 0.625, 0.3151], ["As", 0.8754, 0.875, 0.3151], ["Al", 0.0, 0.0, 0.2701], ["Ga", 0.25, 0.25, 0.2701], ["Al", 0.0, 0.5, 0.2701], ["Ga", 0.25, 0.75, 0.2701], ["Al", 0.5, 0.0, 0.2701], ["Ga", 0.75, 0.25, 0.2701], ["Al", 0.5, 0.5, 0.2701], ["Ga", 0.75, 0.75, 0.2701], ["As", 0.1246, 0.375, 0.2251], ["As", 0.3754, 0.125, 0.2251], ["As", 0.1246, 0.875, 0.2251], ["As", 0.3754, 0.625, 0.2251], ["As", 0.6246, 0.375, 0.2251], ["As", 0.8754, 0.125, 0.2251], ["As", 0.6246, 0.875, 0.2251], ["As", 0.8754, 0.625, 0.2251], ["Al", 0.0, 0.25, 0.1801], ["Ga", 0.25, 0.0, 0.1801], ["Al", 0.0, 0.75, 0.1801], ["Ga", 0.25, 0.5, 0.1801], ["Al", 0.5, 0.25, 0.1801], ["Ga", 0.75, 0.0, 0.1801], ["Al", 0.5, 0.75, 0.1801], ["Ga", 0.75, 0.5, 0.1801], ["As", 0.1246, 0.125, 0.135], ["As", 0.3754, 0.375, 0.135], ["As", 0.1246, 0.625, 0.135], ["As", 0.3754, 0.875, 0.135], ["As", 0.6246, 0.125, 0.135], ["As", 0.8754, 0.375, 0.135], ["As", 0.6246, 0.625, 0.135], ["As", 0.8754, 0.875, 0.135], ["Al", 0.0028, 0.9985, 0.0883], ["Ga", 0.2448, 0.2597, 0.0886], ["Al", 0.0107, 0.4918, 0.088], ["Ga", 0.2518, 0.7494, 0.0899], ["Al", 0.5026, 0.9971, 0.0926], ["Ga", 0.7631, 0.2469, 0.0889], ["Al", 0.499, 0.4987, 0.0915], ["Ga", 0.7536, 0.7538, 0.0907], ["As", 0.1194, 0.3646, 0.0383], ["As", 0.3888, 0.1325, 0.0509], ["As", 0.1287, 0.8766, 0.0426], ["As", 0.3853, 0.6296, 0.0466], ["As", 0.6319, 0.3743, 0.0481], ["As", 0.8904, 0.123, 0.0384], ["As", 0.6254, 0.8752, 0.0475], ["As", 0.8922, 0.6377, 0.0445], ["Al", 0.9764, 0.1586, 0.9645], ["Ga", 0.2891, 0.9895, 0.0096], ["Al", 0.0298, 0.7371, 0.9932], ["Ga", 0.241, 0.5179, 0.0072], ["Al", 0.5274, 0.2307, 0.0031], ["Ga", 0.7313, 0.0138, 0.0041], ["Al", 0.5045, 0.7581, 0.9994], ["Ga", 0.723, 0.5434, 0.0178], ["Al", 0.1468, 0.1496, 0.5212], ["O", 0.0599, 0.9982, 0.6438], ["Hf", 0.4825, 0.0603, 0.6765], ["O", 0.0945, 0.0331, 0.4887], ["O", 0.1542, 0.1946, 0.8007], ["Al", 0.149, 0.0524, 0.8312], ["O", 0.2454, 0.4212, 0.8307], ["O", 0.2396, 0.0429, 0.548], ["Al", 0.6936, 0.4331, 0.8929], ["Hf", 0.5014, 0.2688, 0.7476], ["O", 0.5826, 0.6298, 0.5671], ["Hf", 0.4526, 0.4246, 0.9307], ["O", 0.6082, 0.4102, 0.5142], ["Al", 0.1033, 0.8906, 0.9223], ["Hf", 0.813, 0.6606, 0.7544], ["O", 0.1318, 0.9048, 0.8663], ["O", 0.8614, 0.988, 0.4989], ["O", 0.2256, 0.7531, 0.7093], ["Al", 0.7107, 0.1977, 0.9306], ["O", 0.1185, 0.8168, 0.7786], ["O", 0.752, 0.1226, 0.5571], ["O", 0.9809, 0.8055, 0.9436], ["O", 0.5803, 0.9851, 0.6279], ["O", 0.1065, 0.2442, 0.6801], ["O", 0.7238, 0.8938, 0.5756], ["Al", 0.3985, 0.4889, 0.6843], ["Hf", 0.7851, 0.1745, 0.7409], ["O", 0.3381, 0.5225, 0.7389], ["O", 0.4121, 0.9814, 0.4854], ["Hf", 0.9765, 0.8529, 0.8204], ["O", 0.3182, 0.5338, 0.9496], ["O", 0.9559, 0.2863, 0.6155], ["O", 0.5015, 0.7651, 0.9411], ["O", 0.634, 0.6559, 0.7413], ["Hf", 0.2557, 0.9135, 0.7446], ["O", 0.7615, 0.7239, 0.9061], ["O", 0.8724, 0.9289, 0.8711], ["O", 0.0203, 0.51, 0.5959], ["Al", 0.6551, 0.2135, 0.8283], ["O", 0.4129, 0.1755, 0.6393], ["Al", 0.7129, 0.0356, 0.6023], ["O", 0.7492, 0.4865, 0.6441], ["O", 0.2697, 0.976, 0.8054], ["O", 0.4952, 0.2081, 0.8173], ["O", 0.9989, 0.4834, 0.6729], ["O", 0.3314, 0.3109, 0.7698], ["O", 0.4133, 0.3823, 0.5726], ["Al", 0.4647, 0.2486, 0.5955], ["Hf", 0.9794, 0.3591, 0.9014], ["Hf", 0.4686, 0.6239, 0.7639], ["O", 0.6636, 0.2968, 0.7731], ["Hf", 0.6364, 0.2393, 0.5293], ["O", 0.2218, 0.7957, 0.9377], ["Al", 0.0144, 0.2675, 0.812], ["O", 0.8877, 0.4907, 0.5021], ["Hf", 0.9659, 0.1284, 0.6623], ["O", 0.4302, 0.3251, 0.9789], ["Al", 0.3951, 0.0163, 0.5379], ["Al", 0.2024, 0.6267, 0.9292], ["O", 0.9216, 0.2703, 0.7687], ["O", 0.5857, 0.5428, 0.9044], ["Hf", 0.9466, 0.4187, 0.7288], ["O", 0.3969, 0.8759, 0.993], ["O", 0.0022, 0.2068, 0.5334], ["O", 0.6243, 0.5905, 0.4724], ["O", 0.8351, 0.6657, 0.5743], ["Hf", 0.292, 0.8185, 0.8417], ["O", 0.2376, 0.6628, 0.8731], ["O", 0.6313, 0.6401, 0.9846], ["O", 0.7575, 0.5905, 0.822], ["O", 0.2592, 0.7739, 0.5085], ["O", 0.164, 0.3475, 0.5755], ["Al", 0.6231, 0.6764, 0.929], ["O", 0.3837, 0.7639, 0.7903], ["O", 0.3917, 0.8881, 0.8821], ["Hf", 0.3286, 0.2606, 0.8358], ["O", 0.9936, 0.9031, 0.5702], ["Al", 0.1858, 0.1276, 0.9253], ["O", 0.4326, 0.8739, 0.5603], ["O", 0.8625, 0.2433, 0.9402], ["O", 0.1087, 0.478, 0.5065], ["O", 0.2377, 0.2596, 0.5015], ["O", 0.7811, 0.961, 0.9531], ["O", 0.84, 0.4875, 0.9002], ["O", 0.8396, 0.2968, 0.6927], ["Hf", 0.9057, 0.61, 0.6341], ["O", 0.8964, 0.0673, 0.715], ["O", 0.7974, 0.1211, 0.6369], ["O", 0.1917, 0.8178, 0.5868], ["O", 0.0964, 0.5022, 0.9081], ["O", 0.9967, 0.0298, 0.8164], ["O", 0.7629, 0.1127, 0.8033], ["O", 0.3817, 0.4143, 0.4777], ["Hf", 0.5713, 0.8048, 0.5959], ["Hf", 0.9787, 0.3917, 0.5517], ["Hf", 0.8577, 0.8253, 0.5389], ["O", 0.6327, 0.3343, 0.9291], ["Hf", 0.2046, 0.2085, 0.7336], ["O", 0.6367, 0.1409, 0.9776], ["O", 0.6982, 0.3613, 0.845], ["O", 0.3883, 0.9082, 0.6959], ["Al", 0.3688, 0.8687, 0.9366], ["O", 0.1271, 0.6235, 0.9806], ["O", 0.9875, 0.6077, 0.7454], ["Hf", 0.6357, 0.597, 0.677], ["O", 0.6059, 0.1395, 0.7145], ["O", 0.0919, 0.2507, 0.9399], ["Hf", 0.2697, 0.4264, 0.5323], ["O", 0.7163, 0.1409, 0.8785], ["O", 0.0563, 0.0358, 0.9389], ["O", 0.8525, 0.812, 0.7824], ["O", 0.3368, 0.5902, 0.5591], ["O", 0.2252, 0.1395, 0.8718], ["Al", 0.3235, 0.7504, 0.5684], ["O", 0.8116, 0.6547, 0.6903], ["O", 0.4517, 0.6498, 0.6972], ["O", 0.6195, 0.2736, 0.5978], ["O", 0.4801, 0.1471, 0.5511], ["O", 0.1181, 0.3787, 0.7502], ["O", 0.0023, 0.8192, 0.4937], ["Hf", 0.1369, 0.8908, 0.529], ["O", 0.6041, 0.1464, 0.472], ["Al", 0.8689, 0.1316, 0.5196], ["O", 0.5133, 0.4018, 0.7088], ["O", 0.2841, 0.027, 0.9498], ["O", 0.0095, 0.4081, 0.8389], ["O", 0.4996, 0.5134, 0.6392], ["Al", 0.6883, 0.4525, 0.7976], ["O", 0.3905, 0.3236, 0.8887], ["Hf", 0.117, 0.389, 0.6375], ["O", 0.5365, 0.4957, 0.7968], ["Al", 0.8369, 0.6234, 0.8674], ["Al", 0.4654, 0.5311, 0.5862], ["Al", 0.1233, 0.6836, 0.7466], ["O", 0.1566, 0.0416, 0.7294], ["O", 0.1811, 0.5945, 0.7873], ["O", 0.0044, 0.7449, 0.6428], ["Al", 0.8545, 0.0815, 0.8492], ["O", 0.7661, 0.724, 0.5005], ["O", 0.9775, 0.6809, 0.8519], ["Hf", 0.7782, 0.319, 0.6264], ["Hf", 0.1194, 0.5513, 0.8452], ["Al", 0.8408, 0.8591, 0.9199], ["O", 0.9517, 0.2105, 0.861], ["O", 0.6318, 0.7456, 0.6484], ["Al", 0.067, 0.8641, 0.6185], ["O", 0.3965, 0.7448, 0.6214], ["O", 0.2671, 0.4426, 0.6604], ["O", 0.7943, 0.2479, 0.4933], ["O", 0.3734, 0.1414, 0.7234], ["Hf", 0.7294, 0.5573, 0.5298], ["Al", 0.3615, 0.761, 0.6755], ["O", 0.8015, 0.4018, 0.5674], ["O", 0.797, 0.4778, 0.7557], ["Al", 0.2432, 0.4496, 0.7733]]}, "structure_after_r2scan": {"lattice_angstrom": [[11.347, 0.0, 0.0], [0.0, 11.347, 0.0], [0.0, 0.0, 31.509]], "sites_fractional": [["Al", 0.9649, 0.9504, 0.4605], ["Ga", 0.2746, 0.2904, 0.445], ["Al", 0.9877, 0.5006, 0.4637], ["Ga", 0.2701, 0.7664, 0.45], ["Al", 0.4985, 0.0304, 0.4491], ["Ga", 0.7241, 0.2128, 0.438], ["Al", 0.5132, 0.4641, 0.4647], ["Ga", 0.7011, 0.705, 0.4435], ["As", 0.1107, 0.3848, 0.408], ["As", 0.3694, 0.1378, 0.4018], ["As", 0.1205, 0.8726, 0.4072], ["As", 0.3853, 0.6196, 0.411], ["As", 0.6197, 0.3704, 0.4039], ["As", 0.8801, 0.1024, 0.4052], ["As", 0.6131, 0.8765, 0.4076], ["As", 0.8755, 0.6219, 0.4081], ["Al", 0.9978, 0.2463, 0.3618], ["Ga", 0.2444, 0.9989, 0.361], ["Al", 0.9996, 0.7463, 0.361], ["Ga", 0.2481, 0.5067, 0.363], ["Al", 0.4994, 0.2512, 0.3576], ["Ga", 0.7461, 0.9917, 0.36], ["Al", 0.4938, 0.7484, 0.3613], ["Ga", 0.7515, 0.4975, 0.361], ["As", 0.1246, 0.125, 0.3151], ["As", 0.3754, 0.375, 0.3151], ["As", 0.1246, 0.625, 0.3151], ["As", 0.3754, 0.875, 0.3151], ["As", 0.6246, 0.125, 0.3151], ["As", 0.8754, 0.375, 0.3151], ["As", 0.6246, 0.625, 0.3151], ["As", 0.8754, 0.875, 0.3151], ["Al", 0.0, 0.0, 0.2701], ["Ga", 0.25, 0.25, 0.2701], ["Al", 0.0, 0.5, 0.2701], ["Ga", 0.25, 0.75, 0.2701], ["Al", 0.5, 0.0, 0.2701], ["Ga", 0.75, 0.25, 0.2701], ["Al", 0.5, 0.5, 0.2701], ["Ga", 0.75, 0.75, 0.2701], ["As", 0.1246, 0.375, 0.2251], ["As", 0.3754, 0.125, 0.2251], ["As", 0.1246, 0.875, 0.2251], ["As", 0.3754, 0.625, 0.2251], ["As", 0.6246, 0.375, 0.2251], ["As", 0.8754, 0.125, 0.2251], ["As", 0.6246, 0.875, 0.2251], ["As", 0.8754, 0.625, 0.2251], ["Al", 0.0, 0.25, 0.1801], ["Ga", 0.25, 0.0, 0.1801], ["Al", 0.0, 0.75, 0.1801], ["Ga", 0.25, 0.5, 0.1801], ["Al", 0.5, 0.25, 0.1801], ["Ga", 0.75, 0.0, 0.1801], ["Al", 0.5, 0.75, 0.1801], ["Ga", 0.75, 0.5, 0.1801], ["As", 0.1246, 0.125, 0.135], ["As", 0.3754, 0.375, 0.135], ["As", 0.1246, 0.625, 0.135], ["As", 0.3754, 0.875, 0.135], ["As", 0.6246, 0.125, 0.135], ["As", 0.8754, 0.375, 0.135], ["As", 0.6246, 0.625, 0.135], ["As", 0.8754, 0.875, 0.135], ["Al", 0.0004, 0.9989, 0.0876], ["Ga", 0.2428, 0.2594, 0.0889], ["Al", 0.0086, 0.4917, 0.0878], ["Ga", 0.2498, 0.7499, 0.0895], ["Al", 0.5012, 0.997, 0.0922], ["Ga", 0.7605, 0.2476, 0.0886], ["Al", 0.4966, 0.4999, 0.0909], ["Ga", 0.751, 0.7539, 0.0909], ["As", 0.1129, 0.3594, 0.0382], ["As", 0.3824, 0.1293, 0.0507], ["As", 0.1224, 0.8726, 0.0416], ["As", 0.3776, 0.6259, 0.0451], ["As", 0.6262, 0.3716, 0.047], ["As", 0.8827, 0.1202, 0.0375], ["As", 0.6184, 0.8693, 0.0468], ["As", 0.8851, 0.6349, 0.0444], ["Al", 0.9604, 0.1481, 0.9625], ["Ga", 0.2819, 0.9871, 0.0086], ["Al", 0.0189, 0.7318, 0.9927], ["Ga", 0.2308, 0.5131, 0.0064], ["Al", 0.5183, 0.2281, 0.0027], ["Ga", 0.7219, 0.0088, 0.0039], ["Al", 0.4944, 0.7546, 0.9979], ["Ga", 0.7161, 0.541, 0.0163], ["Al", 0.1321, 0.1414, 0.52], ["O", 0.0395, 0.9879, 0.6427], ["Hf", 0.4597, 0.0498, 0.675], ["O", 0.079, 0.0251, 0.4879], ["O", 0.1312, 0.1832, 0.7993], ["Al", 0.1265, 0.0416, 0.8299], ["O", 0.225, 0.4106, 0.8293], ["O", 0.2258, 0.0335, 0.5457], ["Al", 0.6749, 0.4219, 0.8921], ["Hf", 0.4794, 0.2573, 0.7464], ["O", 0.5644, 0.619, 0.5656], ["Hf", 0.4352, 0.4131, 0.9295], ["O", 0.5907, 0.4047, 0.5121], ["Al", 0.0877, 0.8815, 0.9214], ["Hf", 0.7881, 0.6509, 0.7534], ["O", 0.1117, 0.8938, 0.8649], ["O", 0.8444, 0.9811, 0.4973], ["O", 0.2032, 0.7399, 0.7077], ["Al", 0.6944, 0.186, 0.9297], ["O", 0.0929, 0.8047, 0.7763], ["O", 0.7355, 0.1144, 0.5561], ["O", 0.9658, 0.7971, 0.9428], ["O", 0.5601, 0.975, 0.6268], ["O", 0.0866, 0.2317, 0.6784], ["O", 0.7043, 0.8863, 0.574], ["Al", 0.3763, 0.478, 0.683], ["Hf", 0.7619, 0.1639, 0.7394], ["O", 0.3169, 0.5099, 0.7379], ["O", 0.3996, 0.966, 0.4823], ["Hf", 0.9536, 0.8413, 0.8186], ["O", 0.304, 0.5257, 0.9478], ["O", 0.9363, 0.2743, 0.6146], ["O", 0.4866, 0.7567, 0.9395], ["O", 0.6101, 0.6461, 0.74], ["Hf", 0.233, 0.8981, 0.7441], ["O", 0.7456, 0.7151, 0.905], ["O", 0.852, 0.9185, 0.8699], ["O", 0.9972, 0.4986, 0.5947], ["Al", 0.6341, 0.2027, 0.8273], ["O", 0.3916, 0.1603, 0.6358], ["Al", 0.6914, 0.0272, 0.6008], ["O", 0.7286, 0.4761, 0.6419], ["O", 0.2467, 0.9646, 0.8042], ["O", 0.4741, 0.1971, 0.8157], ["O", 0.9776, 0.472, 0.6719], ["O", 0.3094, 0.2989, 0.7687], ["O", 0.3957, 0.3713, 0.5707], ["Al", 0.4458, 0.2356, 0.5929], ["Hf", 0.9609, 0.3488, 0.9003], ["Hf", 0.4444, 0.6144, 0.7626], ["O", 0.6414, 0.2872, 0.7717], ["Hf", 0.6225, 0.2342, 0.5279], ["O", 0.2086, 0.789, 0.9359], ["Al", 0.9921, 0.2564, 0.8108], ["O", 0.8708, 0.4836, 0.5005], ["Hf", 0.9449, 0.1171, 0.6614], ["O", 0.4162, 0.3169, 0.9782], ["Al", 0.3799, 0.0042, 0.5351], ["Al", 0.1869, 0.6174, 0.9279], ["O", 0.8977, 0.262, 0.7679], ["O", 0.5692, 0.5329, 0.9043], ["Hf", 0.9226, 0.4093, 0.728], ["O", 0.3885, 0.8731, 0.9913], ["O", 0.987, 0.1979, 0.532], ["O", 0.6126, 0.5839, 0.4703], ["O", 0.817, 0.6579, 0.5735], ["Hf", 0.2737, 0.8111, 0.8419], ["O", 0.2176, 0.6537, 0.8716], ["O", 0.6234, 0.6393, 0.984], ["O", 0.7367, 0.5791, 0.821], ["O", 0.243, 0.7684, 0.5086], ["O", 0.1442, 0.3393, 0.574], ["Al", 0.6077, 0.6672, 0.9283], ["O", 0.3585, 0.7549, 0.7888], ["O", 0.3766, 0.8807, 0.8807], ["Hf", 0.3076, 0.2499, 0.8348], ["O", 0.9756, 0.8916, 0.57], ["Al", 0.1712, 0.1198, 0.9244], ["O", 0.4153, 0.8635, 0.5586], ["O", 0.8459, 0.2334, 0.9388], ["O", 0.0912, 0.4704, 0.5055], ["O", 0.2226, 0.2518, 0.5001], ["O", 0.7707, 0.9586, 0.9519], ["O", 0.8212, 0.4766, 0.8985], ["O", 0.8175, 0.2867, 0.6917], ["Hf", 0.8853, 0.5998, 0.6333], ["O", 0.8753, 0.0577, 0.7142], ["O", 0.777, 0.1103, 0.6357], ["O", 0.1732, 0.8082, 0.5864], ["O", 0.0778, 0.4927, 0.907], ["O", 0.9752, 0.0178, 0.8148], ["O", 0.7408, 0.1018, 0.802], ["O", 0.3658, 0.4103, 0.4761], ["Hf", 0.5527, 0.7959, 0.595], ["Hf", 0.9597, 0.3823, 0.5496], ["Hf", 0.8398, 0.8182, 0.5382], ["O", 0.6142, 0.3216, 0.9275], ["Hf", 0.1828, 0.1968, 0.732], ["O", 0.6244, 0.134, 0.9778], ["O", 0.6749, 0.3512, 0.8438], ["O", 0.3666, 0.8971, 0.6954], ["Al", 0.3552, 0.8625, 0.9356], ["O", 0.1148, 0.6175, 0.9795], ["O", 0.9622, 0.5968, 0.7444], ["Hf", 0.6141, 0.5847, 0.6758], ["O", 0.5843, 0.1285, 0.7127], ["O", 0.0754, 0.2418, 0.9381], ["Hf", 0.2518, 0.4181, 0.5312], ["O", 0.6968, 0.1305, 0.8773], ["O", 0.0427, 0.0267, 0.9376], ["O", 0.8268, 0.8023, 0.7819], ["O", 0.3193, 0.5817, 0.5581], ["O", 0.2042, 0.1282, 0.8703], ["Al", 0.3054, 0.742, 0.5677], ["O", 0.7891, 0.6433, 0.6892], ["O", 0.4295, 0.6383, 0.6958], ["O", 0.5999, 0.2619, 0.5965], ["O", 0.4644, 0.1361, 0.5479], ["O", 0.096, 0.3671, 0.7485], ["O", 0.9855, 0.8132, 0.4922], ["Hf", 0.1181, 0.8827, 0.5287], ["O", 0.5921, 0.1405, 0.4703], ["Al", 0.8529, 0.1231, 0.519], ["O", 0.4908, 0.3901, 0.7073], ["O", 0.2725, 0.0227, 0.9486], ["O", 0.9908, 0.3964, 0.8379], ["O", 0.4782, 0.5031, 0.6378], ["Al", 0.6652, 0.4427, 0.7967], ["O", 0.3683, 0.3133, 0.8877], ["Hf", 0.0946, 0.3774, 0.6361], ["O", 0.5141, 0.4883, 0.7959], ["Al", 0.8172, 0.6135, 0.8663], ["Al", 0.4476, 0.5202, 0.5845], ["Al", 0.0989, 0.6716, 0.7449], ["O", 0.1383, 0.0293, 0.7285], ["O", 0.1565, 0.5817, 0.7854], ["O", 0.986, 0.7331, 0.6424], ["Al", 0.8331, 0.0702, 0.848], ["O", 0.7505, 0.7169, 0.4995], ["O", 0.957, 0.6699, 0.8501], ["Hf", 0.7592, 0.3082, 0.6248], ["Hf", 0.0997, 0.5407, 0.8442], ["Al", 0.8248, 0.8508, 0.9194], ["O", 0.9305, 0.1989, 0.8596], ["O", 0.6114, 0.7332, 0.647], ["Al", 0.0489, 0.8525, 0.6182], ["O", 0.3778, 0.738, 0.6207], ["O", 0.2449, 0.4332, 0.6587], ["O", 0.781, 0.2414, 0.493], ["O", 0.3518, 0.1357, 0.7199], ["Hf", 0.7115, 0.5506, 0.5282], ["Al", 0.34, 0.7507, 0.6745], ["O", 0.7817, 0.3881, 0.5652], ["O", 0.7705, 0.468, 0.7538], ["Al", 0.2208, 0.4375, 0.772]]}, "definitions": "The barrier for holes is the channel's valence edge less the insulator's, and that for electrons is the insulator's conduction edge less the channel's. By our own rule, the glass's valence edge passes over one filled level for every 20 anions, which in oxides usually puts it 0.2 to 0.7 eV under the highest, and with nitrogen can put it further. Its conduction edge passes over up to as many empty levels that are spread over fewer than ten atoms.", "run_times": ["r²SCAN and HSE06 on the channel's crystal in our DFT code (8 atoms): 41 s on 16 vCPUs (AMD EPYC).", "melt, quench and vibrations of the glass with PET-MAD, 6 runs (110 atoms): 1,183 to 3,055 s each on 4 vCPUs (AMD EPYC, Intel Xeon).", "r²SCAN relaxation of the glass in our DFT code, 6 runs (110 atoms): 103 to 421 s each on 16 vCPUs (AMD EPYC, Intel Xeon).", "levels of the glass in our DFT code, once with HSE06 and twice with dielectric-dependent PBE0, 6 runs (110 atoms): 289 to 497 s each on 16 vCPUs (AMD EPYC).", "melt and quench of the insulator on the channel with PET-MAD, 10 runs (243 atoms): 685 to 2,517 s each on 16 vCPUs (AMD EPYC, Intel Xeon).", "r²SCAN relaxation of the stack in our DFT code, 10 runs (243 atoms): 217 to 329 s each on 16 vCPUs (AMD EPYC)."]}